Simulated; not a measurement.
{"formula": "Sr2YAg", "space_group": "P4mm", "property": "magnetic ground state among collinear orders", "method": {"name": "r²SCAN", "program": "dft", "known_error": "On metals with no moment on V to Ni or in an f shell in our tests, it told rightly whether a magnet has a net moment or is an antiferromagnet in 4 of 7, gave moments to 7 of 18 that have no magnetic order, and made weak magnets' moments several times too large. Its competing phases and elements may have used any of our builds. Put on one zero, their energies agreed within 0.13 meV per atom in nine of ten, but about one magnetic run in fifty ended in another state."}, "notes": ["The moments are spins alone, and a site's is that within a sphere whose radius is about 0.4 of its atom's shortest bond.", "A label such as Sr1 counts that element's sites, in the structure's order."], "caution": "Some of these results are doubtful; see the notes after them.", "values": {"magnetic_order": "antiferromagnetic", "kind_of_order_is_decided_in_this_method": true, "net_moment_μB_per_formula_unit": 0.0, "site_moments_μB": {"Sr1": [0.07, -0.07], "Sr2": [0.02, -0.02], "Y": [0.07, -0.07], "Ag": [0.02, -0.02]}, "list_of_orders": [{"order": "the ground state's order", "energy_meV_per_magnetic_atom": -3.4}, {"order": "parallel spins", "energy_meV_per_magnetic_atom": 0}, {"order": "an opposed order", "energy_meV_per_magnetic_atom": 14.0}]}, "structure": {"cell": {"a": 3.829, "c": 10.191}, "sites": [["Sr", "1a", 0, 0, 0], ["Sr", "1b", 0.5, 0.5, 0.3494], ["Y", "1a", 0, 0, 0.6463], ["Ag", "1b", 0.5, 0.5, 0.7847]], "relaxed_in": "r²SCAN", "starting_structure": "a calculated one from the Alexandria database"}, "ground_state": {"method": "r²SCAN", "program": "dft", "energy_above_hull_meV_per_atom": null}, "notes_on_the_results": {"notes": ["By their coarse meshes of k-points, the list's energies can be several meV off.", "Spins are parallel out to 8.56 Å, and opposed in all of the Y–Y pairs at 10.19 Å and in none at 10.83 Å. Each spin is spread over several atoms or lies between them. The spin density's absolute value adds up to 1.14 μB per formula unit, and the moments within atomic spheres, without their signs, to 0.18. The state that counts as parallel spins has a net moment of 0.62 μB per formula unit, though part of that state's own spin density is opposed, so that its absolute value adds up to 1.29. DFT often gives a metal weak moments that the real one lacks, so this one's may not be real.", "This is the lowest state found from 15 collinear starts. The list's distances and energies, per Y, are from rougher runs with fewer k-points, on the structure relaxed from parallel spins. With the two compared states relaxed and with the full k-points, this state lies 7.9 meV per Y below parallel spins. Most of the moment lies outside the spheres of the atoms that count as magnetic, so these energies aren't couplings between those atoms' spins. The list leaves out the starts that lost their opposed spins, or that were compared only on other k-points. On the structure relaxed from parallel spins, this order lies 6.6 meV per Y below them with the full k-points, and 6.6 below them with a finer mesh."]}}